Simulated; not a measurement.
{"material": "amorphous SiO₂/largely crystalline HfO₂ with an oxide layer of 75% W and 25% Ge", "family": "dipole layers between amorphous silica and largely crystalline hafnia", "design": {"dopant": "W", "codopant": "Ge", "share": 25}, "added_cations_1e14_per_cm2": {"Ge": 1.81, "W": 5.44}, "method": "Learned potentials made this structure. NEP89 quenched the two films, and PET-MAD relaxed them, and then, with every mass set to 25 u, melted the middle of the stack at 5000 K, held it at 3200 K for 4.5 ps, cooled it to 1400 K in 9 ps and then to 100 K, and relaxed it. r²SCAN at 500 eV (PAW, Γ point, dipole correction) then relaxed it for up to 12 steps, towards 0.12 eV/Å. Atoms tagged 0 stayed where the potentials put them, and those tagged 2 moved as one body. The undoped stacks' and crystalline oxides' values were calculated beforehand in the DFT code, with the same PAW files. A threshold shift is the vacuum step of a blank, which is the same stack with a layer of HfO₂, less this stack's.", "check_against_measurements": "This method missed its check: for six elements, differences between mean shifts were 0.32 V off, where 0.25 was allowed and predicting no change gives 0.44. That supports a large change's direction, and not its size. The other quantities are unchecked. No measured shift was compared for Ge. No measured shift was compared for W.", "limits": "There is no silicon channel, gate metal or fixed charge, and the layer was put at the interface by hand. The potentials have no explicit long-range electrostatics. PET-MAD's energies favour large dipoles more than r²SCAN's do, so it probably exaggerates differences between layers. The slab's free faces can set its gap. The melt's height is fixed by an assumed volume for each oxide, which the added thickness mostly repeats.", "note": "This is one small glass. Its step scatters from glass to glass by 0.6 to 1.2 V, depending on the layer, so only the mean of many is a prediction. A state's shares are as the DFT code divides it among the atoms, and another division would give other shares.", "zero_of_the_shifts": "The blank only adds HfO₂ to HfO₂, which should shift nothing, yet its vacuum step lies 0.26 ± 0.05 V from that of the stack with no layer, for an unknown cause. So the zero of these shifts is unsure by about that much, and those from the blank were mostly more negative than the measured ones.", "threshold_shift_of_all_cells_V": {"mean": -0.291, "standard_error": 0.09, "cells": 120, "mean_from_the_stack_with_no_layer": -0.028}, "r2SCAN": {"vacuum_step_hafnia_less_silica_eV": -1.023, "slab_gap_eV": 2.945, "highest_filled_state_shares": {"O": 0.94, "Si": 0.0, "Hf": 0.06, "Ge": 0.0, "W": 0.0}, "lowest_empty_state_shares": {"O": 0.38, "Si": 0.0, "Hf": 0.04, "Ge": 0.01, "W": 0.57}, "threshold_shift_V": 0.227, "largest_force_left_eV_per_angstrom": 0.874, "dopants": {"Ge": {"effective_coordination_number": 3.99, "oxygen_bond_angstrom": 1.755, "share_of_its_oxygens_on_Si": 0.43, "share_of_its_oxygens_on_Hf": 0.0}, "W": {"effective_coordination_number": 4.61, "oxygen_bond_angstrom": 1.845, "share_of_its_oxygens_on_Si": 0.11, "share_of_its_oxygens_on_Hf": 0.57}}, "Si_O_Si_bridges": 45, "oxygens_on_one_Si": 6, "O_O_bonds": 0}, "structure_from_the_learned_potentials": {"cell_angstrom": [10.5, 10.5, 30.0], "elements": "O Si O O Si O O O Si O O O Si Si O O Si O O Si Si Si O O O O O O O Si Si O O Si O Si Si O Si O O O O O O O Si O O Si O Si O Si O Si O O O Si O O O Si O O Si Si O O O O O O Hf O O Hf O Hf O Hf O O Hf O O O O O O Hf O O Hf Hf O O Hf O Hf O O O O O O Hf Hf Hf O Hf O Hf Hf O Hf O O O O Hf O O O Hf Hf O O Hf O O O Hf O O Hf O O O Hf O O O O O O O Ge O O O O O O O O W O O Ge O O W O O W O W O O W W O", "tags": "111010011110011110000000011011011100110100001000111110100110100100001011222122221211212122112121111122112111112221121122112212211222121112221221111111111111111111111111111111", "positions_angstrom": [[0.402, 8.254, 12.3], [9.391, 8.145, 11.746], [5.932, 6.11, 9.014], [5.727, 4.44, 7.187], [6.912, 7.751, 13.44], [9.86, 3.636, 5.787], [4.069, 10.345, 7.526], [7.168, 8.051, 10.135], [2.016, 0.954, 10.775], [6.85, 3.821, 9.524], [7.631, 3.6, 13.07], [3.89, 1.062, 5.183], [5.192, 7.603, 5.971], [5.896, 1.261, 10.806], [0.816, 5.334, 10.246], [3.157, 5.899, 9.13], [1.59, 6.349, 9.203], [2.062, 2.992, 5.536], [9.553, 6.292, 5.945], [6.739, 4.906, 8.344], [4.602, 10.347, 5.98], [10.162, 10.208, 6.413], [0.714, 2.523, 7.723], [4.682, 3.587, 5.099], [3.867, 2.398, 7.442], [5.794, 7.853, 12.269], [2.131, 9.935, 11.357], [0.279, 1.008, 5.616], [8.861, 2.184, 8.884], [8.404, 8.599, 9.237], [3.622, 2.554, 5.822], [1.468, 7.843, 9.846], [2.332, 2.081, 11.911], [5.791, 8.567, 10.815], [6.201, 0.14, 6.148], [4.479, 6.776, 8.815], [1.749, 8.354, 11.378], [4.912, 2.278, 11.621], [4.22, 1.172, 8.468], [3.089, 1.087, 9.597], [7.399, 4.626, 5.211], [4.439, 8.884, 5.273], [8.222, 4.952, 7.658], [5.248, 6.187, 5.177], [5.621, 1.372, 9.202], [1.017, 6.368, 7.653], [5.783, 4.693, 5.594], [9.318, 7.638, 8.281], [9.194, 6.617, 11.162], [9.983, 5.2, 11.168], [3.434, 4.438, 12.661], [3.66, 2.81, 12.517], [8.296, 8.445, 12.906], [8.778, 4.847, 6.112], [5.722, 10.176, 11.136], [7.301, 9.563, 6.651], [8.658, 9.953, 5.872], [0.565, 1.344, 10.159], [2.831, 7.283, 11.962], [10.303, 7.266, 7.037], [7.42, 1.772, 11.017], [10.142, 0.188, 7.967], [4.367, 7.405, 7.342], [8.065, 2.922, 10.07], [7.586, 9.566, 8.253], [0.325, 8.695, 6.383], [10.347, 1.604, 8.734], [0.586, 2.57, 6.108], [9.149, 3.936, 10.681], [6.732, 8.081, 6.248], [9.335, 9.157, 10.454], [4.569, 8.043, 9.882], [8.791, 9.43, 22.886], [5.292, 6.707, 23.086], [1.793, 8.181, 24.472], [5.217, 7.527, 19.317], [3.534, 1.785, 24.895], [0.038, 0.345, 23.365], [5.285, 4.178, 22.889], [0.039, 5.594, 23.372], [8.82, 7.566, 19.278], [5.294, 8.18, 24.476], [3.39, 7.874, 20.954], [8.79, 4.031, 15.461], [7.04, 0.343, 23.373], [0.23, 8.026, 20.806], [7.038, 1.783, 24.9], [10.461, 2.728, 20.864], [0.042, 9.476, 24.839], [1.79, 6.706, 23.084], [6.957, 0.167, 21.297], [8.746, 3.863, 20.872], [1.788, 1.457, 23.08], [1.024, 9.99, 18.696], [8.786, 2.93, 24.476], [1.925, 9.301, 20.711], [3.548, 10.44, 21.275], [10.405, 5.327, 21.191], [8.916, 3.941, 17.509], [3.073, 2.305, 16.509], [1.786, 2.929, 24.473], [7.045, 9.476, 24.849], [1.721, 4.898, 19.275], [7.285, 6.17, 13.681], [3.541, 7.037, 24.895], [5.634, 2.254, 19.295], [3.609, 2.699, 21.132], [5.282, 3.65, 20.864], [10.477, 1.338, 19.356], [3.591, 6.315, 19.547], [0.038, 1.782, 24.896], [3.54, 5.594, 23.37], [8.791, 6.707, 23.085], [2.009, 3.559, 17.614], [1.905, 3.592, 20.867], [8.789, 1.46, 23.083], [0.033, 6.432, 19.481], [5.44, 5.028, 19.384], [3.544, 9.479, 24.847], [0.043, 7.034, 24.9], [0.164, 0.091, 21.138], [8.915, 9.057, 20.733], [5.297, 9.428, 22.89], [5.29, 1.456, 23.086], [7.138, 5.337, 21.263], [8.793, 8.18, 24.473], [7.039, 5.592, 23.374], [1.85, 2.236, 19.227], [6.621, 6.233, 17.402], [3.539, 0.343, 23.37], [7.029, 4.225, 24.85], [1.796, 9.428, 22.886], [3.893, 9.831, 14.443], [5.286, 2.931, 24.475], [7.029, 8.166, 20.934], [8.722, 0.048, 19.365], [5.124, 9.159, 20.64], [8.78, 4.18, 22.892], [7.043, 7.033, 24.901], [1.786, 4.178, 22.89], [7.004, 6.576, 19.607], [0.031, 4.225, 24.846], [3.535, 4.228, 24.847], [3.49, 9.484, 18.916], [1.631, 6.311, 14.193], [8.676, 5.041, 19.216], [2.439, 10.406, 16.413], [3.736, 4.873, 17.651], [4.535, 8.3, 15.055], [6.06, 10.286, 19.087], [3.515, 5.216, 21.2], [1.895, 7.426, 18.81], [4.296, 6.756, 14.256], [7.103, 2.656, 21.196], [9.589, 6.46, 14.902], [5.39, 4.638, 15.449], [8.515, 2.425, 19.119], [5.604, 4.78, 17.139], [0.009, 2.75, 17.61], [1.098, 7.924, 16.438], [3.069, 6.088, 13.231], [10.066, 4.877, 12.797], [1.373, 4.639, 16.028], [2.342, 9.058, 17.627], [3.912, 2.118, 13.979], [6.895, 3.518, 17.375], [8.516, 4.81, 13.863], [10.184, 5.761, 17.427], [3.818, 0.995, 15.448], [6.293, 8.4, 14.799], [5.343, 0.888, 16.168], [7.019, 1.181, 19.734], [0.606, 6.305, 15.77], [3.786, 8.15, 16.647]]}, "structure_after_r2SCAN": {"cell_angstrom": [10.5, 10.5, 30.0], "elements": "O Si O O Si O O O Si O O O Si Si O O Si O O Si Si Si O O O O O O O Si Si O O Si O Si Si O Si O O O O O O O Si O O Si O Si O Si O Si O O O Si O O O Si O O Si Si O O O O O O Hf O O Hf O Hf O Hf O O Hf O O O O O O Hf O O Hf Hf O O Hf O Hf O O O O O O Hf Hf Hf O Hf O Hf Hf O Hf O O O O Hf O O O Hf Hf O O Hf O O O Hf O O Hf O O O Hf O O O O O O O Ge O O O O O O O O W O O Ge O O W O O W O W O O W W O", "tags": "111010011110011110000000011011011100110100001000111110100110100100001011222122221211212122112121111122112111112221121122112212211222121112221221111111111111111111111111111111", "positions_angstrom": [[0.542, 8.271, 12.297], [9.549, 8.185, 11.699], [5.937, 6.114, 8.998], [5.727, 4.44, 7.187], [7.203, 7.658, 13.342], [9.86, 3.636, 5.787], [4.069, 10.345, 7.526], [7.237, 8.009, 10.115], [2.031, 0.914, 10.76], [6.852, 3.821, 9.525], [7.993, 3.384, 13.399], [3.89, 1.062, 5.183], [5.192, 7.603, 5.971], [5.948, 1.19, 10.784], [0.832, 5.274, 10.262], [3.174, 5.865, 9.109], [1.598, 6.293, 9.208], [2.062, 2.992, 5.536], [9.553, 6.292, 5.945], [6.739, 4.906, 8.344], [4.602, 10.347, 5.98], [10.162, 10.208, 6.413], [0.714, 2.523, 7.723], [4.682, 3.587, 5.099], [3.867, 2.398, 7.442], [5.966, 7.767, 12.274], [2.252, 9.894, 11.311], [0.279, 1.008, 5.616], [8.894, 2.242, 8.913], [8.441, 8.616, 9.23], [3.622, 2.554, 5.822], [1.55, 7.778, 9.876], [2.336, 2.022, 11.911], [5.873, 8.502, 10.827], [6.201, 0.14, 6.148], [4.479, 6.776, 8.815], [1.894, 8.306, 11.39], [4.941, 2.161, 11.606], [4.22, 1.172, 8.468], [3.086, 1.108, 9.577], [7.399, 4.626, 5.211], [4.439, 8.884, 5.273], [8.222, 4.952, 7.658], [5.248, 6.187, 5.177], [5.639, 1.321, 9.187], [1.017, 6.368, 7.653], [5.783, 4.693, 5.594], [9.318, 7.638, 8.281], [9.331, 6.66, 11.143], [10.016, 5.201, 11.257], [3.588, 4.302, 12.641], [3.697, 2.67, 12.511], [8.456, 8.558, 12.829], [8.778, 4.847, 6.112], [5.813, 10.109, 11.128], [7.301, 9.563, 6.651], [8.658, 9.953, 5.872], [0.574, 1.296, 10.149], [2.967, 7.238, 12.015], [10.303, 7.266, 7.037], [7.443, 1.77, 11.014], [10.142, 0.188, 7.967], [4.367, 7.405, 7.342], [8.076, 2.952, 10.104], [7.586, 9.566, 8.253], [0.325, 8.695, 6.383], [10.347, 1.604, 8.734], [0.586, 2.57, 6.108], [9.1, 3.981, 10.786], [6.732, 8.081, 6.248], [9.418, 9.183, 10.404], [4.611, 8.009, 9.918], [9.76, 9.09, 23.047], [6.26, 6.367, 23.246], [2.761, 7.841, 24.632], [6.168, 7.267, 19.483], [4.502, 1.445, 25.056], [1.007, 0.004, 23.526], [6.253, 3.837, 23.05], [1.007, 5.253, 23.533], [9.758, 7.289, 19.488], [6.262, 7.84, 24.637], [4.292, 7.587, 21.05], [9.54, 3.856, 15.617], [8.008, 0.003, 23.533], [1.183, 7.732, 20.969], [8.006, 1.442, 25.061], [11.421, 2.418, 20.999], [1.01, 9.136, 24.999], [2.758, 6.366, 23.244], [7.987, -0.152, 21.457], [9.703, 3.537, 21.034], [2.757, 1.117, 23.24], [1.894, 9.732, 18.908], [9.754, 2.589, 24.637], [2.831, 9.046, 20.887], [4.504, 10.125, 21.415], [11.414, 4.992, 21.324], [9.808, 3.698, 17.629], [3.883, 2.091, 16.549], [2.755, 2.588, 24.633], [8.013, 9.136, 25.009], [2.769, 4.68, 19.358], [7.756, 6.145, 13.457], [4.51, 6.697, 25.056], [6.631, 1.991, 19.448], [4.556, 2.423, 21.254], [6.233, 3.372, 20.997], [11.442, 1.102, 19.446], [4.526, 6.065, 19.714], [1.007, 1.442, 25.057], [4.508, 5.253, 23.531], [9.759, 6.367, 23.245], [2.891, 3.423, 17.628], [2.863, 3.333, 20.972], [9.757, 1.12, 23.244], [0.954, 6.159, 19.649], [6.3, 4.777, 19.509], [4.512, 9.139, 25.008], [1.011, 6.694, 25.06], [1.095, -0.202, 21.308], [9.858, 8.802, 20.893], [6.265, 9.087, 23.051], [6.258, 1.116, 23.247], [8.048, 4.977, 21.424], [9.761, 7.84, 24.634], [8.007, 5.252, 23.534], [2.774, 2.047, 19.294], [7.684, 6.044, 17.681], [4.507, 0.003, 23.53], [7.998, 3.885, 25.011], [2.764, 9.088, 23.046], [4.132, 9.55, 14.381], [6.254, 2.591, 24.636], [7.97, 7.867, 21.127], [9.665, -0.22, 19.5], [6.072, 8.86, 20.802], [9.749, 3.839, 23.053], [8.012, 6.693, 25.062], [2.755, 3.838, 23.05], [7.953, 6.291, 19.829], [1.0, 3.885, 25.007], [4.503, 3.888, 25.008], [4.39, 9.184, 18.975], [1.799, 6.074, 14.146], [9.603, 4.746, 19.424], [3.147, 10.198, 16.592], [4.805, 4.68, 17.504], [4.872, 8.063, 14.953], [6.991, 10.001, 19.288], [4.468, 4.934, 21.355], [2.76, 7.173, 18.887], [4.521, 6.481, 14.256], [8.067, 2.318, 21.364], [9.969, 6.363, 15.249], [6.952, 4.754, 15.457], [9.449, 2.154, 19.235], [6.652, 4.684, 17.19], [0.933, 2.56, 17.711], [1.721, 7.715, 16.53], [3.241, 5.952, 13.204], [10.136, 4.91, 12.883], [2.202, 4.629, 16.191], [3.168, 8.781, 17.776], [3.924, 1.899, 13.938], [7.736, 3.302, 17.528], [8.743, 4.695, 14.159], [10.933, 5.504, 17.611], [4.273, 0.758, 15.352], [6.608, 8.178, 14.759], [5.92, 0.646, 15.631], [7.988, 0.894, 19.907], [1.105, 6.155, 15.894], [4.445, 7.907, 16.652]]}, "run_times": ["melt and quench of 2 cells with the learned potential PET-MAD, 64 runs (174 atoms): 2,269 to 6,109 s each on 4 vCPUs (AMD EPYC, Intel Xeon).", "r²SCAN relaxation, 127 runs (174 atoms): 127 to 1,361 s each on 16 vCPUs (AMD EPYC, Intel Xeon).", "HSE06 single point, 4 runs (174 atoms): 421 to 807 s each on 16 vCPUs (AMD EPYC, Intel Xeon)."]}